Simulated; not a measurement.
{"formula": "NbPt2", "space_group": "Immm", "property": "Raman spectrum", "method": {"name": "harmonic modes at Γ, from force constants by perturbation theory in r²SCAN", "program": "The DFT code, with our own scripts for the modes and their symmetries", "known_error": "In our tests on 8 metals, half of 23 measured Raman lines were met within 2.1%, but three were 13 to 15% off."}, "notes": ["The lines' areas aren't calculated.", "The k-points can move a metal's low modes far: in our tests a denser mesh raised one by half in one metal, and made a large imaginary one real in another.", "The values leave out spin–orbit coupling."], "caution": "Some of these results are doubtful; see the notes after them.", "structure": {"cell": {"a": 2.808, "b": 3.969, "c": 8.519}, "sites": [["Nb", "2a", 0, 0, 0], ["Pt", "4i", 0, 0, 0.3356]], "relaxed_in": "r²SCAN", "starting_structure": "a measured one from the Crystallography Open Database"}, "values": {"lines_allowed_by_symmetry": 3, "strongest_line_cm-1": null, "strongest_line_percent_of_area": null, "strongest_line_efficiency_1e-9_per_cm_per_sr": null, "total_efficiency_1e-9_per_cm_per_sr": null, "lines": [{"frequency_cm-1": 106, "symmetry": "B2g", "kinetic_energy_and_motion": "Pt 100%"}, {"frequency_cm-1": 147, "symmetry": "B3g", "kinetic_energy_and_motion": "Pt 100%"}, {"frequency_cm-1": 164, "symmetry": "Ag", "kinetic_energy_and_motion": "Pt 100%"}], "optical_modes_by_where_symmetry_allows_them": {"Raman": "Ag + B2g + B3g", "infrared": "B1u + B2u + B3u"}}, "ground_state": {"method": "r²SCAN", "program": "dft", "energy_above_hull_meV_per_atom": 0, "magnetic_order": "none"}, "notes_on_the_results": {"notes": ["In r²SCAN the crystal has no gap, so any laser would be in resonance.", "A separate calculation of its harmonic spectrum, by frozen waves, found no imaginary mode at its own wavevectors.", "The remaining notes are on the crystal's structure and ground state.", "Learned potentials relaxed some other structures of this formula and put them higher, and DFT didn't calculate them, so one may still be lower."]}, "run_times": {"this_property": ["r²SCAN DFPT Γ-point phonons with their ground state (3 atoms, 4,320 k-points): 2.9 min on 16 vCPUs (AMD EPYC)."]}}